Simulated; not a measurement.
{"property": "adsorption energy", "adsorbate": "SiH3(NEt2)", "adsorbate_name": "(diethylamino)silane", "adsorbate_formula": "C4H13NSi", "surface": "amorphous SiO₂ with 4.1 OH per nm²", "series": ["Adsorption of the monoaminosilanes on amorphous SiO₂ with 4.1 OH per nm², changing the amino group", "Adsorption of SiH3(NEt2) on hydroxylated amorphous oxides, changing the oxide", "Adsorption of SiH3(NEt2) on hydroxylated SiO₂, changing its form and face", "Adsorption of SiH3(NEt2) on the metals, nitrides and oxides that meet in selective deposition, changing the surface"], "definition": "The energy of the slab with one adsorbate, less those of the relaxed clean slab and the free adsorbate, so that a negative one means binding. It has no zero-point, thermal or spin–orbit term.", "method": "Plane-wave PAW DFT, with a dipole correction and Gaussian smearing of 0.01 eV, extrapolated to none. r²SCAN+rVV10 relaxed the slabs at a cutoff of 570 eV with the Γ point. rev-vdW-DF2, RPBE-D3, HSE06-D3 and ωB97M-V are self-consistent single points on those structures, at 510 eV (570 for ωB97M-V). D3 is the dftd3 library's, with zero damping for RPBE and Becke–Johnson damping for HSE06. The free adsorbate is in a box, at Γ, relaxed from a conformer that the learned potential OrbMol chose. The DFT code's cutoffs are the middle of a smooth edge, and its single points have its search for lower electronic states. The slab's runs have no spin, and that with the adsorbate was tested for a magnetic state.", "slab": "The slab was cut from a glass that the learned potential PET-MAD-S 1.6 quenched from the melt, and that r²SCAN+rVV10 relaxed to zero stress. Its lower part is held, and the cut bonds there are capped with H or OH. That potential chose which silanols to condense, and annealed the top, and r²SCAN+rVV10 then chose among several forms. Its cell has 60 O, 29 Si and 12 H, and one adsorbate on one side, which is 0.69 per nm².", "search": "The learned potential PET-MAD with D3 and another learned potential proposed poses from 240 starts and 48 further moves. DFT took a few steps in 11 trials, and went on to relax 5. The search was for the whole molecule, and didn't look for its reactions, whose products may lie much lower. One of DFT's starts was a structure from a separate study on the same slab. Starts were put in contact, so a barrier may lie between the gas and a structure here.", "known_errors": "Against 14 measured energies of small molecules on hydroxylated silica, r²SCAN+rVV10 failed our check. It missed them by 0.51 eV on average (95% of their mean), mostly binding too strongly, and changes between like cases by 0.30 eV (326%). The other methods' errors in the energies were 83% in rev-vdW-DF2, 78% in RPBE-D3, 101% in HSE06-D3 and 93% in ωB97M-V. All but one of those cases set a powder against the best site of a small patch of glass, which has deep hollows and strained Si. They leave out additions across a Si–O bond, by a rule made after the first results. On quartz, the one crystal, r²SCAN+rVV10's error was 5%. None of those adsorbates had Si. In 76 adsorptions of molecules on silicon and, less often, its oxide and nitride, mostly weak ones, the mean differences from our values corrected to CCSD(T) were 8% (0.05 eV) for r²SCAN+rVV10, 10% for rev-vdW-DF2, 12% for ωB97M-V, 15% for RPBE-D3 and 17% for HSE06-D3. In 70 random cases, two searches that were at least as thorough as this one differed by over 0.05 eV in five (by up to 1.2 eV, or about 50%), and in a sixth only one of them found a minimum with the molecule whole. So a lower structure is missed in a few per cent or more. In 25 cases, 1.3 to 2 times the area moved the energy by 0.02 eV on average (1%), and 0.19 at most. In 27 cases on nine crystalline faces, a slab half as thick again moved it by 0.01 eV on average (1%) and 0.08 at most, but on rutile TiO₂(110) the thickness moved it by up to 0.3 eV (12%). ", "notes": ["This is one patch of 1.5 nm² of one glass, whose sites differ from each other and from other patches'. It has strained small rings, and hollows about 5 Å deep.", "Relaxed again without the adsorbate, the slab ended 0.02 eV below its first form in r²SCAN+rVV10, and the energies count from that lower one.", "The energies here count from a higher, metastable form."], "adsorption_energy_eV": {"r²SCAN+rVV10": -1.09, "rev-vdW-DF2": -1.08, "RPBE-D3": -1.1, "HSE06-D3": -1.13, "ωB97M-V": -1.05}, "agreement": "The 5 functionals agree on the sign. They span 0.08 eV, or 7% of r²SCAN+rVV10's value.", "log10_of_the_desorption_rate_per_s": {"about": "Only an estimate, which takes the binding energy for the barrier. Its prefactor of 1e16 per second is assumed, and could be off by two or three powers of ten. Each 0.1 eV of error in the energy is about another, and r²SCAN+rVV10 mostly binds too strongly, so the true rate is probably higher, and may lie outside the range. A reaction may come first.", "150 °C": {"r²SCAN+rVV10": 3, "range_over_the_functionals": [3, 3]}, "300 °C": {"r²SCAN+rVV10": 6, "range_over_the_functionals": [6, 7]}}, "in_r²SCAN+rVV10": {"geometry": {"about": "A bond here is a distance within 0.4 Å of the sum of two covalent radii, or 0.3 Å with H.", "binding": "No atom of it is within bonding distance of the surface. It accepts 1 hydrogen bond.", "hydrogen_bonds_ang": [{"surface O–H···N": 1.56}], "height_of_its_lowest_C_over_the_outermost_O_ang": -1.53, "its_most_changed_bonds_free_and_adsorbed_ang": {"Si–N": [[1.716, 1.761]], "C–N": [[1.46, 1.489], [1.459, 1.485]], "Si–H": [[1.496, 1.486], [1.484, 1.479], [1.484, 1.48]]}, "largest_move_in_the_slab_but_for_H_ang": {"O": 0.28}, "shortest_distance_to_its_periodic_images_ang": 7.73}, "parts_of_the_energy_eV": {"straining_the_slab": 0.3, "straining_the_adsorbate": 0.09, "joining_the_two_in_those_shapes": -1.48}, "rVV10's_term_within_the_whole_eV": -0.46, "bader_charges_e": {"net_on_the_adsorbate's_atoms": 0.12, "at_its_closest_bonds_before_and_after": {"surface H (which had bonds to 1 O)": [0.62, 0.61], "adsorbate N (which had bonds to 2 C and 1 Si)": [-1.54, -1.49]}}, "dipole_of_the_free_adsorbate_debye": 1.23, "shift_of_the_vacuum_level_on_adsorption_eV": 0.08, "other_relaxed_structures": [{"binding": "No atom of it is within bonding distance of the surface. It accepts 1 hydrogen bond.", "energy_from_the_same_zero_eV": -0.91}, {"binding": "No atom of it is within bonding distance of the surface, and it has no ordinary hydrogen bond.", "energy_from_the_same_zero_eV": -0.76}], "structure": {"about": "In Å, from the slab's nearest atom, with z along the outward normal.", "cell_ang": [[12.048, 0.0, 0.0], [-0.184, 12.041, 0.0], [0.0, 0.0, 32.0]], "adsorbate": ["Si -1.55 0.26 2.01", "H -2.81 0.80 2.58", "H -0.41 1.04 2.54", "H -1.43 -1.18 2.33", "C -1.37 1.99 -1.70", "C -1.60 1.82 -0.20", "N -1.49 0.41 0.26", "C -2.34 -0.54 -0.50", "C -3.83 -0.25 -0.45", "H -1.35 3.06 -1.93", "H -2.17 1.54 -2.29", "H -0.42 1.56 -2.01", "H -0.84 2.40 0.34", "H -2.58 2.24 0.07", "H -2.14 -1.54 -0.10", "H -2.00 -0.56 -1.54", "H -4.08 0.72 -0.89", "H -4.37 -1.02 -1.00", "H -4.21 -0.25 0.58"], "nearest_atoms_of_the_slab": ["H 0.00 0.00 0.00", "O 1.00 -0.38 -2.77", "O -4.41 1.43 -3.62", "O 1.01 -0.25 -0.17", "H -6.82 -1.56 0.05", "H 1.80 1.14 -0.47", "O 0.17 -2.44 -1.34", "O 1.02 4.10 -0.84", "O 1.84 2.87 -3.11", "O -6.84 -2.36 -0.49", "O -1.97 3.88 -4.68", "O -4.15 4.05 -2.56", "O 0.30 4.84 -3.76", "O -4.15 -1.23 -4.04", "Si 2.18 3.21 -1.53", "H 0.94 5.04 -1.06", "O -6.86 2.14 -0.41", "O 2.44 1.86 -0.70", "Si -1.14 5.25 -4.34", "O -1.35 -4.49 -1.32", "Si 1.26 -1.25 -1.40", "Si -4.94 2.98 -3.52", "O -3.16 -3.57 -2.99", "O -2.12 6.11 -3.40", "O -7.43 -1.29 -2.86", "Si -4.10 -2.86 -4.12", "Si 0.04 -3.93 -1.90", "Si 1.51 -0.73 -4.27"]}}, "orbital_levels_from_the_vacuum_eV": {"about": "A thin slab's edges differ from a thick crystal's, and may be those of either face. An empty level within 1.2 eV of the vacuum is left out.", "r²SCAN+rVV10": {"free_adsorbate": {"highest_filled": -5.28}, "clean_slab_on_the_mesh": {"highest_filled": -7.92, "lowest_empty": -1.73}, "with_the_adsorbate_on_the_mesh": {"highest_filled": -6.61, "lowest_empty": -1.79, "shares_of_those_on_the_adsorbate": [0.81, 0.06]}}, "HSE06": {"free_adsorbate": {"highest_filled": -5.97}, "clean_slab_on_the_mesh": {"highest_filled": -8.86, "lowest_empty": -1.55}, "with_the_adsorbate_on_the_mesh": {"highest_filled": -7.27, "lowest_empty": -1.56, "shares_of_those_on_the_adsorbate": [0.82, 0.05]}}}, "runs_below": "They are those on the slab with its adsorbate, and any that ran out of memory. The references' had like inputs, and are left out with their warnings. The first steps were stopped after six on purpose, which the DFT code can call a failure.", "run_times": ["relaxations with a learned potential, and not DFT (120 atoms): 60 s on one shared H100.", "search for poses with the learned potential PET-MAD-S 1.6.0 and D3 (120 atoms): 1,074 s on 16 vCPUs (Intel Xeon).", "r²SCAN+rVV10 first steps from several poses in the DFT code, 3 runs (120 atoms): 153 to 335 s each on 8 vCPUs (AMD EPYC).", "r²SCAN+rVV10 relaxation, 5 runs (120 atoms): 78 to 242 s each on 8 vCPUs (AMD EPYC).", "r²SCAN+rVV10 single point, 3 runs (120 atoms): 105 to 174 s each on 8 vCPUs (AMD EPYC).", "rev-vdW-DF2 and RPBE single points (120 atoms): 62 s on 8 vCPUs (Intel Xeon).", "HSE06 single point (120 atoms): 228 s on 8 vCPUs (AMD EPYC).", "run in the DFT code that needed more memory: 528 s on 8 vCPUs (Intel Xeon).", "ωB97M-V single point (120 atoms): 483 s on 16 vCPUs (Intel Xeon)."]}